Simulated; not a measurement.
{"formula": "Fe2OF3", "space_group": "Pmn2_1", "property": "band gap", "method": {"name": "HSE06, without phonons or spin–orbit coupling", "program": "dft", "known_error": "In our tests on 44 magnetic insulators of 3d metals, HSE06 missed the measured gap, mostly an edge of absorption, by 0.7 eV on average, and was usually too wide."}, "notes": ["Whether the gap is direct is judged in the zone of the magnetic cell, which is twice as large as the crystal's primitive cell and folds its bands.", "The remaining notes are on the crystal's structure and ground state.", "r²SCAN+U can choose the wrong magnetic order, or give one to a crystal that really has none."], "caution": "The crystal's structure or ground state is in some doubt; see the notes after the results.", "structure": {"cell": {"a": 3.117, "b": 9.453, "c": 4.742}, "sites": [["Fe", "2a", 0, 0.1307, 0], ["Fe", "2a", 0, 0.6403, 0.0568], ["O", "2a", 0, 0.2819, 0.7113], ["F", "2a", 0, 0.4742, 0.3235], ["F", "2a", 0, 0.7626, 0.7217], ["F", "2a", 0, 0.9841, 0.3059]], "relaxed_in": "r²SCAN+U (U = 2.5 eV on Fe)", "starting_structure": "a calculated one from the Alexandria database"}, "values": {"band_gap_eV": 1.6, "gap_type": "direct", "least_direct_gap_eV": 1.6, "sizes_of_the_largest_moments_within_atomic_spheres_μB": {"Fe": 3.9}}, "ground_state": {"method": "r²SCAN+U", "program": "dft", "energy_above_hull_meV_per_atom": 32, "band_gap_eV": 1.02, "magnetic_order": "antiferromagnetic"}, "notes_on_the_results": {"notes": ["The remaining notes are on the crystal's structure and ground state.", "In its magnetic order, a distortion strains the crystal by up to 0.5% and shifts atoms by up to 0.04 Å, which is averaged out in the structure that is given."]}, "run_times": {"this_property": ["HSE06 single point with band energies (24 atoms, 32 k-points, bands at 2 k-points, spin-polarised): 1.8 min on 16 vCPUs (Intel Xeon)."]}}